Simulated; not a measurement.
{"material": "P6₃/mmc WB₂(0001) on P-3m1 PtTe₂(0001)", "family": "joints between two conductors", "design": {"substrate": "PtTe2", "film": "WB2", "fit": 1}, "method": "One abrupt interface between two stoichiometric slabs in vacuum, at 0 K, with the film strained to the substrate. Indices are on the axes of each space group's standard setting. Each crystal was relaxed beforehand in r²SCAN+rVV10 in VASP. The learned potential PET-MAD ranked its faces and endings, and with D3 chose the arrangement, and but for magnetic metals and some other magnets set the film's thinning and inner displacements and each slab's far face, which DFT holds as they are. r²SCAN+rVV10 in our DFT code (PAW, 480 eV, dipole correction) relaxed up to 6 Å on each side of the interface, and the same atoms of each slab alone, for up to three pairs of endings. The values are those of the pair with the highest work of separation less the cost of its two cuts, which is the potential's less what the bare slabs gain in DFT.", "check_against_measurements": {"summary": "The works were compared with published values for 30 pairs. The 6 pairs of solid elements, whose values rest on estimated surface energies, were 0.27 J/m² off (root mean square), but the 24 of a metal on a carbide, nitride or boride, mostly measured as liquid drops and then raised by 28% (the median by which the solid metals' calculated surface energies exceed their liquids' measured surface tensions), were 1.3 J/m² too high on average, and their differences hardly beat predicting none (1.15 against 1.26 J/m²). The work functions of 41 faces, nearly all of elements, were 0.31 eV off, and 0.11 eV too low on average. Works between other compounds, and the distance, are unchecked. About a fifth of the library was added after this comparison: most of its magnets, ordered alloys and semimetals, every crystal of over 24 atoms, and those with Pr, Nd or a noble gas.", "properties": {"work of separation": {"bar": "missed, with an error in a change of 1.18 J/m², against a bar of 0.45 and 1.44 for predicting no change", "least_change_taken_as_resolved": "1.45 J/m²"}, "contact potential": {"bar": "missed, with an error in a change of 0.41 eV, against a bar of 0.30 and 0.82 for predicting no change", "least_change_taken_as_resolved": "0.45 eV"}}}, "warnings": ["Nothing tests how far the two crystals would react in time, or whether this interface could be grown. Other faces, endings or oxygen contents can give very different values."], "substrate": {"formula": "PtTe2", "space_group": "P-3m1", "lattice_lengths_A": [4.042, 4.042, 5.304], "face": "(0001)", "cells_in_the_ending": 1, "outer_planes_before_relaxing": "Te, Pt at 1.4 Å, Te at 2.7 Å", "on_the_relaxed_bare_face": "each element's outermost atom lies at a depth of 0.0 Å for Te and 1.4 Å for Pt", "bare_work_function_eV": 4.48}, "film": {"formula": "WB2", "space_group": "P6_3/mmc", "lattice_lengths_A": [3.006, 3.006, 13.93], "face": "(0001)", "cells_in_the_ending": 1, "outer_planes_before_relaxing": "W, B at 1.6 Å, B at 2.2 Å", "on_the_relaxed_bare_face": "each element's outermost atom lies at a depth of 0.0 Å for W and 1.5 Å for B", "note": "The lattice lengths are the unstrained crystal's, and the bare levels the strained film's.", "bare_work_function_eV": 4.9}, "fit": "7 cells of WB₂(0001) on 4 of PtTe₂(0001), with [41-50] along [11-20], in 56.6 Å² and 120 atoms; the film is strained by +1.7% and +1.7% in the plane and −0.8% along its normal", "values": {"work_of_separation_J_per_m2": 2.22, "shortest_distance_across_A": 2.67, "contact_potential_eV": 0.42}, "standard_errors": {}, "definitions": {"work_of_separation_J_per_m2": "The energy to part the interface into two relaxed slabs, with the film still strained.", "shortest_distance_across_A": "The shortest distance between an atom of the substrate and one of the film.", "contact_potential_eV": "The film's work function less the substrate's, on the bare faces that join."}, "search": ["the learned potential PET-MAD, with D3's dispersion, relaxed 32 placings of 2 pairs of endings, and has a work of separation of 2.44 J/m² for this one", "PtTe₂ ends, before relaxing and in one cell of its face, in Te, Pt at 1.4 Å, Te at 2.7 Å", "WB₂ ends, before relaxing and in one cell of its face, in W, B at 1.6 Å, B at 2.2 Å"], "other_endings": [], "bonding": "shortest distance across 2.67 Å (W–Te, the film's atom first); contacts within 1.17 times their covalent radii and 0.7 Å of both atoms' shortest: W–Te 17.7 per nm² at 2.67–3.40 Å", "structure": {"cell_A": [[8.085, 0.0, 0.0], [-4.042, 7.002, 0.0], [0.0, 0.0, 43.2]], "symbols": "Te Pt Te Te Pt Te Te Pt Te Te Pt Te Te Pt Te Te Pt Te Te Pt Te Te Pt Te Te Pt Te Te Pt Te Te Pt Te Te Pt Te B B W B B W B B W B B W B B W B B W B B W B B W B B W B B W B B W B B W B B W B B W B B W B B W B B W B B W B B W B B W B B W B B W B B W B B W B B W B B W B B W B B W", "substrate_atoms": 36, "positions_from_the_learned_potential_A": [[2.02, 1.16, 7.6], [4.04, 7.0, 8.98], [-0.0, 2.33, 10.34], [2.02, 1.17, 12.99], [0.0, 0.0, 14.35], [-0.0, 2.33, 15.71], [2.03, 1.21, 18.23], [0.02, 0.04, 19.55], [-0.09, 2.48, 21.16], [-0.0, 4.66, 7.6], [6.06, 3.5, 8.98], [-2.03, 5.83, 10.34], [-0.0, 4.67, 12.99], [-2.02, 3.5, 14.35], [-2.02, 5.83, 15.71], [0.03, 4.65, 18.23], [6.03, 3.52, 19.56], [-2.03, 5.84, 20.8], [6.06, 1.16, 7.6], [-0.0, 7.0, 8.98], [4.04, 2.33, 10.34], [6.06, 1.17, 12.99], [4.04, 0.0, 14.35], [4.04, 2.33, 15.71], [6.06, 1.18, 18.25], [0.01, 6.97, 19.56], [3.98, 2.19, 21.16], [4.04, 4.66, 7.6], [2.02, 3.5, 8.98], [2.02, 5.83, 10.34], [4.04, 4.67, 12.99], [2.02, 3.5, 14.35], [2.02, 5.83, 15.71], [4.0, 4.65, 18.22], [2.02, 3.5, 19.62], [2.17, 5.86, 21.15], [0.85, 2.2, 35.59], [1.43, 0.54, 35.6], [-0.3, 0.87, 34.05], [1.43, 0.54, 32.47], [-0.3, 0.87, 31.81], [1.43, 0.54, 30.26], [0.85, 2.2, 28.69], [-0.3, 0.87, 28.69], [1.43, 0.54, 27.15], [-0.32, 0.86, 25.52], [1.42, 0.52, 24.93], [-0.2, 0.76, 23.37], [6.05, 1.2, 35.59], [2.59, 6.54, 35.6], [0.85, 6.87, 34.05], [2.59, 6.54, 32.47], [0.86, 6.87, 31.81], [2.59, 6.54, 30.26], [6.05, 1.2, 28.69], [0.85, 6.87, 28.69], [2.58, 6.54, 27.12], [0.86, 6.89, 25.52], [2.57, 6.52, 24.85], [0.72, 6.83, 23.36], [4.32, 6.2, 35.59], [4.9, 4.54, 35.6], [3.16, 4.87, 34.05], [4.9, 4.54, 32.47], [3.17, 4.87, 31.81], [4.9, 4.54, 30.26], [4.32, 6.2, 28.69], [3.16, 4.87, 28.69], [4.9, 4.53, 27.15], [3.16, 4.87, 25.56], [4.92, 4.53, 24.93], [3.23, 4.78, 23.43], [3.16, 0.2, 35.59], [-0.3, 5.54, 35.6], [-2.03, 5.87, 34.05], [-0.3, 5.54, 32.47], [-2.03, 5.87, 31.81], [-0.3, 5.54, 30.26], [3.16, 0.2, 28.69], [-2.03, 5.87, 28.69], [-0.3, 5.54, 27.15], [-2.03, 5.87, 25.61], [-0.31, 5.56, 24.93], [-2.03, 5.87, 23.44], [1.43, 5.2, 35.59], [2.01, 3.54, 35.6], [0.28, 3.87, 34.05], [2.01, 3.54, 32.47], [0.28, 3.87, 31.81], [2.01, 3.54, 30.26], [1.43, 5.2, 28.69], [0.28, 3.87, 28.69], [2.01, 3.54, 27.15], [0.27, 3.86, 25.56], [2.01, 3.54, 24.92], [0.32, 3.97, 23.42], [3.74, 3.2, 35.59], [4.32, 1.54, 35.6], [2.59, 1.87, 34.05], [4.32, 1.54, 32.47], [2.59, 1.87, 31.81], [4.32, 1.54, 30.26], [3.74, 3.2, 28.69], [2.59, 1.87, 28.69], [4.32, 1.54, 27.12], [2.59, 1.87, 25.56], [4.31, 1.55, 24.84], [2.48, 1.87, 23.42], [-1.46, 4.2, 35.59], [-0.88, 2.54, 35.6], [5.47, 2.87, 34.05], [-0.88, 2.54, 32.47], [5.48, 2.87, 31.81], [-0.88, 2.54, 30.26], [-1.46, 4.2, 28.69], [5.47, 2.87, 28.69], [-0.88, 2.53, 27.12], [5.49, 2.85, 25.52], [-0.86, 2.53, 24.84], [5.51, 3.0, 23.37]], "relaxed_positions_A": [[2.02, 1.16, 7.6], [4.04, 7.0, 8.98], [-0.0, 2.33, 10.34], [2.02, 1.17, 12.99], [0.0, 0.0, 14.35], [0.0, 2.33, 15.71], [2.03, 1.19, 18.2], [0.04, 0.02, 19.53], [-0.05, 2.5, 21.16], [-0.0, 4.66, 7.6], [6.06, 3.5, 8.98], [-2.03, 5.83, 10.34], [0.0, 4.67, 12.99], [-2.02, 3.5, 14.35], [-2.02, 5.83, 15.71], [0.01, 4.63, 18.21], [6.02, 3.49, 19.55], [-2.01, 5.83, 20.8], [6.06, 1.16, 7.6], [-0.0, 7.0, 8.98], [4.04, 2.33, 10.34], [6.06, 1.17, 12.99], [4.04, 0.0, 14.35], [4.04, 2.33, 15.71], [6.08, 1.16, 18.25], [0.02, 6.95, 19.51], [3.97, 2.15, 21.15], [4.04, 4.66, 7.6], [2.02, 3.5, 8.98], [2.02, 5.83, 10.34], [4.04, 4.67, 12.99], [2.02, 3.5, 14.35], [2.02, 5.83, 15.71], [4.01, 4.64, 18.22], [2.02, 3.49, 19.53], [2.21, 5.81, 21.16], [0.89, 2.2, 35.63], [1.46, 0.53, 35.64], [-0.27, 0.87, 34.09], [1.46, 0.53, 32.51], [-0.27, 0.87, 31.86], [1.46, 0.53, 30.3], [0.89, 2.2, 28.73], [-0.27, 0.87, 28.73], [1.47, 0.53, 27.17], [-0.28, 0.85, 25.53], [1.45, 0.51, 24.94], [-0.23, 0.81, 23.39], [6.08, 1.2, 35.63], [2.62, 6.54, 35.64], [0.89, 6.87, 34.09], [2.62, 6.54, 32.51], [0.89, 6.87, 31.86], [2.62, 6.54, 30.3], [6.08, 1.2, 28.73], [0.89, 6.87, 28.73], [2.62, 6.53, 27.15], [0.89, 6.88, 25.53], [2.61, 6.51, 24.88], [0.85, 6.86, 23.39], [4.35, 6.2, 35.63], [4.93, 4.54, 35.64], [3.2, 4.87, 34.09], [4.93, 4.54, 32.51], [3.2, 4.87, 31.86], [4.93, 4.54, 30.3], [4.35, 6.2, 28.73], [3.2, 4.87, 28.73], [4.94, 4.53, 27.17], [3.2, 4.85, 25.57], [4.96, 4.53, 24.94], [3.28, 4.78, 23.45], [3.2, 0.2, 35.63], [-0.27, 5.54, 35.64], [-2.0, 5.87, 34.09], [-0.27, 5.54, 32.51], [-2.0, 5.87, 31.86], [-0.27, 5.54, 30.3], [3.2, 0.2, 28.73], [-2.0, 5.87, 28.73], [-0.27, 5.54, 27.17], [-2.0, 5.86, 25.6], [-0.28, 5.56, 24.94], [-2.0, 5.86, 23.47], [1.46, 5.2, 35.63], [2.04, 3.53, 35.64], [0.31, 3.87, 34.09], [2.04, 3.54, 32.51], [0.31, 3.87, 31.86], [2.04, 3.53, 30.3], [1.46, 5.2, 28.73], [0.31, 3.87, 28.73], [2.04, 3.53, 27.18], [0.31, 3.87, 25.57], [2.04, 3.54, 24.93], [0.34, 3.96, 23.45], [3.77, 3.2, 35.63], [4.35, 1.53, 35.64], [2.62, 1.87, 34.09], [4.35, 1.53, 32.51], [2.62, 1.87, 31.86], [4.35, 1.53, 30.3], [3.77, 3.2, 28.73], [2.62, 1.87, 28.73], [4.35, 1.54, 27.15], [2.61, 1.86, 25.57], [4.33, 1.55, 24.88], [2.5, 1.85, 23.45], [-1.42, 4.2, 35.63], [-0.85, 2.53, 35.64], [5.51, 2.87, 34.09], [-0.85, 2.54, 32.51], [5.51, 2.87, 31.86], [-0.85, 2.53, 30.3], [-1.42, 4.2, 28.73], [5.51, 2.87, 28.73], [-0.84, 2.53, 27.15], [5.52, 2.85, 25.53], [-0.83, 2.53, 24.87], [5.52, 2.91, 23.4]], "largest_force_eV_per_A": 0.023}, "run_times": ["structure search with the learned potential PET-MAD and D3 (120 atoms): 252 s on 16 vCPUs (AMD EPYC).", "r²SCAN+rVV10 relaxation of a slab in our DFT code, 3 runs (36 to 120 atoms): 24 to 199 s each on 16 vCPUs (AMD EPYC).", "r²SCAN+rVV10 single point of a slab in our DFT code, 3 runs (36 to 120 atoms): 83 to 332 s each on 16 vCPUs (AMD EPYC, Intel Xeon)."]}